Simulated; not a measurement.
{"step": "MoO2Cl2* + SiCl3* → MoO2Cl* + SiCl4*", "face": "Mo₅Si₃(110)", "about": "Part of a network of reactions for the thermal atomic layer deposition of Mo5Si3 on itself. The slab was cut from the crystal at rev-vdW-DF2's lattice (a = 9.661, c = 4.905 Å), and is 6.8 Å thick, with its lowest 39% of atoms held and Si outermost. In rev-vdW-DF2 it had the lowest surface energy of 18 endings of 3 low-index faces that aren't polar, each in its smallest cell, at chemical potentials midway between those of the film's equilibria with its two neighbouring solids. In rev-vdW-DF2's tests of this slab with Cl, CO and an adatom, a finer k-mesh than the energies' moved an energy of adsorption by up to 0.01 eV (0.7%), a wider cell (where the site was the same) by 0.010 eV (0.5%), and more held layers by 0.11 eV (5.8%), where the percentages are of those energies' mean size.", "method": "Plane-wave PAW DFT in our DFT code. rev-vdW-DF2 made the structures and vibrations, from starts that learned potentials proposed, and r²SCAN+rVV10, optB88-vdW and RPBE are single points on those structures. optB88-vdW is close kin to rev-vdW-DF2, so their agreement shows little, and RPBE has no dispersion, so it binds large fragments too weakly. A star marks what is adsorbed. Each fragment is alone in its cell on a clean face, where a film that grows is crowded and rough. Energies are electronic, with no zero-point energy unless they say so. The slab is Mo30Si24, with its lowest 21 atoms held, in a cell of 1.01 nm² by 25 Å, with a dipole correction. Its k-mesh is 2×2 shifted for structures and 3×3 for energies, which are extrapolated from a Gaussian smearing of 0.2 eV. Each energy had a search for lower electronic states. rev-vdW-DF2's also tested for a magnet, and the other methods have spin only where it found one. Wavenumbers are with the slab held still, so by the reduced mass the stretch of a bond to one of its atoms is too low, by up to about half where that atom is much the lighter. Reactants and products are each at their lowest found, and apart, from runs that aren't among those timed here. For a metal complex that any cycle doses, a whole silane, H2, O2, O3 and N2O, that is only among the forms in which it lands from the gas. Atoms count as bonded within 1.22 times the sum of their covalent radii plus 0.1 Å, and hollows of different stacking aren't told apart.", "search": "The learned potential PET-MAD began 36 scans and 80 guesses with the bonds half made, and refined the lowest, which it also tried at 24 other places. Another learned potential climbed from 32 copies of the lowest tops. DFT tried 1 of the lowest paths, and a lower one may exist. Moves between sites and conformers are taken to be faster than the step. One calculator jumped between all these structures, which is the likely cause of any warning on its trajectory's energy.", "known_errors": ["Against 15 barriers of small molecules on Ru, Rh, Ir and NiAl, derived from measurements (three are those of functionals that match molecular beams, one of them RPBE), the mean absolute error was 0.41 eV (46% of the mean size) in rev-vdW-DF2, 0.50 (55%) in r²SCAN+rVV10, 0.35 (39%) in optB88-vdW and 0.16 (18%) in RPBE. On average rev-vdW-DF2 put the 7 from the gas 0.56 eV (77%) too low, the 5 splittings on the surface 0.29 eV (31%) too low and the 3 recombinations 0.28 eV (22%) too high. In rev-vdW-DF2, 29 differences between them of over 0.2 eV (0.87 on average) were 58% off, and 86% had the right sign. So rev-vdW-DF2 missed our pass mark (0.2 eV and 25%, with differences under 50% off and 85% right in sign). RPBE met it. Trends between faces are barely tested. No measured case had a halogen, a precursor or a large ligand, or was on Mo or a silicide.", "In all 26 whole reactions that were checked against tabulated enthalpies (of metal halides, carbonyls and RuO₄), all four methods put the way from the gaseous precursor to the film too far uphill, by a mean 1.6 to 1.9 eV a molecule (47% to 57% of the mean size). Their spread doesn't show this error, and how it's shared among the steps is unknown.", "A random 162 steps were searched again on PET-MAD alone, about three times as hard and from another seed. In rev-vdW-DF2 its top was over 0.1 eV lower (about 14% of a typical barrier) in 24, and that much higher in 11. Only 10 of the lower ones were converged saddles that lead to the products, and those were at most 0.5 eV lower.", "As a test of the program alone, VASP made r²SCAN+rVV10 single points on the same structures for 1099 steps of smaller fragments without spin. Its barriers differed from our DFT code's by a mean 0.004 eV (0.6% of their mean size), and by at most 0.03."], "outcome": "The top is a saddle that was converged on DFT's forces, with a negative curvature along its mode. DFT relaxations from its two sides gave the structures before and after it. Those could stop at 0.05 eV/Å, so either may be a shelf and no true minimum.", "top_above_the_reactants_eV": {"rev-vdW-DF2": 1.09, "r²SCAN+rVV10": 1.1, "optB88-vdW": 1.04, "RPBE": 1.34, "range": "0.30 eV, 26% of their mean size (0.06 eV without RPBE)"}, "reaction_energy_eV": {"rev-vdW-DF2": 0.83, "r²SCAN+rVV10": 0.8, "optB88-vdW": 0.73, "RPBE": 0.02, "range": "0.81 eV, 136% of their mean size (0.10 eV without RPBE)", "signs": "too near zero to tell"}, "rates": {"about": "By transition-state theory, at kT/h over the highest in free energy of the top and the two sides, with no tunnelling, diffusion or count of equivalent paths. Where two fragments meet, a constant is per site, and is to be multiplied by both coverages. The adsorbate's atoms vibrate harmonically on a rigid slab, with imaginary modes and those under 50 cm⁻¹ raised to that, which understates the entropy of what is loosely bound.", "°C": [200, 300, 400], "forward": {"rev-vdW-DF2_zero_point_change_to_the_top_eV": -0.03, "rev-vdW-DF2_prefactor_over_the_top_at_300_°C_per_s": "1.2e+13", "log10_rate_constant_per_s": {"rev-vdW-DF2": [1.8, 3.8, 5.2], "r²SCAN+rVV10": [1.7, 3.7, 5.1], "optB88-vdW": [2.3, 4.3, 5.6], "RPBE": [-0.8, 1.6, 3.4], "range": [3.1, 2.7, 2.2], "range_without_RPBE": [0.6, 0.6, 0.5]}}, "backward": {"rev-vdW-DF2_zero_point_change_to_the_top_eV": -0.03, "rev-vdW-DF2_prefactor_over_the_top_at_300_°C_per_s": "1.0e+12", "log10_rate_constant_per_s": {"rev-vdW-DF2": [9.5, 10.0, 10.3], "r²SCAN+rVV10": [9.0, 9.6, 10.0], "optB88-vdW": [9.0, 9.5, 9.9], "RPBE": [-1.8, 0.7, 2.4], "range": [11.3, 9.3, 7.9], "range_without_RPBE": [0.5, 0.5, 0.4]}}}, "in_rev-vdW-DF2": {"apart": {"MoO2Cl2*": "Mo to 3 Mo and 3 Si; Cl to 2 Mo (×2); O to 1 Si (×2)", "SiCl3*": "Cl to 1 Mo; Si to 1 Mo", "MoO2Cl*": "Mo to 3 Mo and 3 Si; Cl to 2 Mo; O to 1 Si; O to 2 Mo", "SiCl4*": "no bond to the slab"}, "along_the_path": {"before": {"eV_against_the_top_on_the_structures_mesh": -0.3, "parting_Mo1–Cl3_Å": 2.31, "forming_Cl3–Si7_Å": 4.28, "bonded": "Mo to 3 Mo and 3 Si; O to 2 Mo and 1 Si (×2); Si to 1 Si; Cl to 2 Mo"}, "top": {"eV_against_the_top_on_the_structures_mesh": 0.0, "parting_Mo1–Cl3_Å": 2.66, "forming_Cl3–Si7_Å": 2.65, "bonded": "Mo to 3 Mo and 3 Si; Cl to 1 Mo; O to 2 Mo and 1 Si (×2); Si to 1 Si; Cl to 2 Mo"}, "after": {"eV_against_the_top_on_the_structures_mesh": -0.11, "parting_Mo1–Cl3_Å": 3.36, "forming_Cl3–Si7_Å": 2.19, "bonded": "Mo to 3 Mo and 3 Si; Cl to 1 Mo; O to 2 Mo and 1 Si (×2); Si to 1 Si; Cl to 2 Mo"}}, "at_the_top": {"bonds_to_the_slab_Å": {"Mo1–Si(s)": [2.37, 2.5, 2.65], "Mo1–Mo(s)": [2.84, 3.0, 3.38], "Cl3–Mo(s)": [2.63], "O4–Si(s)": [1.73], "O4–Mo(s)": [2.17, 2.17], "O5–Si(s)": [1.77], "O5–Mo(s)": [2.11, 2.13], "Si7–Si(s)": [2.53], "Cl9–Mo(s)": [2.5, 2.55]}, "own_bonds_Å": {"Mo1–Cl2": 2.3, "Mo1–Cl3": 2.66, "Mo1–O4": 2.12, "Mo1–O5": 2.5, "Cl3–Si7": 2.65, "Cl6–Si7": 2.1, "Si7–Cl8": 2.08, "Si7–Cl9": 2.41}, "bader_charge_e": -3.15, "bader_charges_e": {"Mo1": 0.94, "Cl2": -0.5, "Cl3": -0.54, "O4": -1.37, "O5": -1.34, "Cl6": -0.7, "Si7": 1.65, "Cl8": -0.71, "Cl9": -0.59}, "work_function_eV": {"clean": 4.92, "with_it": 5.39}, "d_band_centre_of_the_bonded_atoms_when_clean_eV": -0.33, "largest_move_of_a_slab_atom_Å": 0.25, "wavenumbers_cm-1": "93i 48 54 67 77 93 99 112 137 144 146 165 181 196 199 204 231 262 325 352 365 429 465 469 475 494 577", "structure_Å": "Mo1 0.00 0.00 0.95; Cl2 0.41 -0.74 3.09; Cl3 -1.50 2.01 1.83; O4 0.50 1.88 0.10; O5 2.38 0.06 0.17; Cl6 -4.02 3.60 3.04; Si7 -2.63 4.40 1.67; Cl8 -1.26 5.47 2.81; Cl9 -4.18 6.18 1.19; Mo(s) -0.34 -0.69 -1.95; Si(s) 1.46 0.99 -1.03; Mo(s) 2.18 -1.73 -0.98; Mo(s) -1.47 1.70 -0.79; Si(s) -2.08 -0.77 0.11; Si(s) -0.18 -2.33 0.06; Mo(s) 0.51 3.75 -1.01; Mo(s) 4.08 0.35 -1.03; Si(s) -2.24 4.30 -0.83; Mo(s) -3.22 6.99 -0.97; Mo(s) -5.04 5.05 -0.93"}}, "notes": ["SiCl4* is taken as it lands from the gas, with no full bond from its Si to the slab. A form with one may be much lower, and may be the one in which it lands on another face."], "run_times": ["a search for a fragment's poses with the learned potential PET-MAD (59 atoms): 683 s on 16 vCPUs (AMD EPYC).", "a search for a step's saddles with the learned potential PET-MAD (63 atoms): 2,301 s on 16 vCPUs (AMD EPYC).", "rev-vdW-DF2 search for a saddle and its ends in our DFT code, with the learned potential PET-MAD choosing the steps (63 atoms): 828 s on 16 vCPUs (Intel Xeon).", "rev-vdW-DF2 relaxation of a slab in our DFT code (54 atoms): 20 s on 16 vCPUs (AMD EPYC).", "rev-vdW-DF2 single point on a slab in our DFT code, with a search for lower electronic states, 3 runs (54 to 63 atoms): 17 to 538 s each on 16 vCPUs (AMD EPYC, Intel Xeon).", "r²SCAN+rVV10 single point on a slab in our DFT code, with a search for lower electronic states, 2 runs (54 to 63 atoms): 51 to 85 s each on 16 vCPUs (AMD EPYC, Intel Xeon).", "optB88-vdW single point on a slab in our DFT code, with a search for lower electronic states, 2 runs (54 to 63 atoms): 41 to 81 s each on 16 vCPUs (Intel Xeon).", "RPBE single point on a slab in our DFT code, with a search for lower electronic states, 2 runs (54 to 63 atoms): 41 to 60 s each on 16 vCPUs (Intel Xeon).", "searches for saddles and their ends with a learned potential, and not DFT (63 atoms): 35 s on one shared H100.", "rev-vdW-DF2 force constants of an adsorbate by finite differences in our DFT code, 2 runs (63 atoms): 296 to 333 s each on 16 vCPUs (AMD EPYC)."]}